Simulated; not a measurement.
{"formula": "Cr4GeSe8", "space_group": "R-3m", "property": "relaxed structure and formation energy", "method": {"name": "r²SCAN", "program": "dft", "known_error": "On magnetic metals in our tests, it missed measured formation enthalpies by 0.08 eV per atom and volumes by 2% on average. Its competing phases and elements may have used any of our builds. Put on one zero, their energies agreed within 0.13 meV per atom in nine of ten, but about one magnetic run in fifty ended in another state."}, "notes": ["A learned potential took the relaxation's first steps, and DFT finished it. No distortion of lower symmetry was looked for, except any that an order of spins or orbitals brings, so the crystal may be unstable against one.", "The hull is built from a list of measured and predicted phases of these elements, in the same method. Most of those were relaxed by a learned potential and then loosely by DFT, which in a few left the potential's cell as it was.", "In our tests the cohesive energies of 22 transition metals missed by 0.4 eV per atom on average, and a compound carries its elements' errors in proportion.", "The states at the Fermi level are averaged over about 0.1 eV.", "A label such as Cr1 counts that element's sites, in the structure's order.", "Without a U, r²SCAN can turn an insulating sulfide or selenide with moments into a metal, as r²SCAN did GaV₄S₈ in our tests, though most such metals had no gap in HSE06 either.", "r²SCAN can give a metal moments that are too large, or that the real one lacks, and can choose the wrong order."], "caution": "Some of these results are doubtful; see the notes after them.", "values": {"formation_energy_eV_per_atom": -0.627, "energy_above_hull_meV_per_atom": 88, "cohesive_energy_eV_per_atom": 3.55, "band_gap_eV": 0.0, "states_at_fermi_level_per_eV_per_atom": 0.43, "unenhanced_sommerfeld_coefficient_mJ_per_K2_per_mol_of_atoms": 1.01, "density_g_per_cm3": 5.3, "volume_Å3_per_atom": 21.99, "magnetic_order": "ferromagnetic", "kind_of_order_is_decided_in_this_method": false, "net_moment_μB_per_formula_unit": 10.25, "dimensions_of_bonding": 3, "is_polar": false, "nearest_neighbours_Å": {"Cr–Se": 2.52, "Ge–Se": 2.71}, "neighbours": {"Cr1": "6 Se at 2.54 Å [CrSe₆ octahedron]", "Cr2": "6 Se at 2.52 Å [CrSe₆ octahedron]", "Ge": "6 Se at 2.71 Å [GeSe₆ octahedron, angles 82 to 98°]", "Se1": "3 Cr at 2.52 Å", "Se2": "3 Cr (2 at 2.52 and 1 at 2.54 Å) and 1 Ge at 2.71 Å"}, "shortest_distances_of_other_pairs_Å": {"Cr–Cr": 3.59, "Cr–Ge": 3.82}, "lowest_mixture_of_other_formulas": [{"formula": "Cr2Se3", "space_group": "R-3", "share_of_atoms": 0.769, "formation_energy_eV_per_atom": -0.834, "structure_is_from": "the Materials Project"}, {"formula": "GeSe2", "space_group": "P2_1/c", "share_of_atoms": 0.231, "formation_energy_eV_per_atom": -0.317, "structure_is_from": "the Materials Project"}], "energy_above_that_mixture_meV_per_atom": 88}, "structure": {"cell": {"a": 7.177, "c": 19.221}, "sites": [["Cr", "3a", 0, 0, 0], ["Cr", "9e", 0.5, 0, 0], ["Ge", "3b", 0, 0, 0.5], ["Se", "6c", 0, 0, 0.2583], ["Se", "18h", 0.1656, 0.8344, 0.5916]], "relaxed_in": "r²SCAN", "before_relaxation": {"source": "a calculated one from the Alexandria database", "space_group": "R-3m", "cell": {"a": 7.163, "c": 19.632}, "sites": [["Cr", "3a", 0, 0, 0], ["Cr", "9e", 0.5, 0, 0], ["Ge", "3b", 0, 0, 0.5], ["Se", "6c", 0, 0, 0.2601], ["Se", "18h", 0.1654, 0.8346, 0.5929]]}}, "notes_on_the_results": {"notes": ["Through its 6 Se, Cr1 shares edges with 6 Cr, and corners with 6 Ge. Through its 6 Se, Cr2 shares edges with 6 Cr and 2 Ge. Through its 6 Se, Ge shares edges with 6 Cr, and corners with 6 Cr.", "The formation energy is relative to antiferromagnetic bcc Cr, diamond Ge and trigonal Se.", "Another structure of this formula, one built by analogy with a form of GeV₄Se₈, in space group F-43m, lies 73 meV per atom below the crystal. That structure has a formation energy of −0.700 eV per atom and 22.2 Å³ per atom, and is listed with 13 atoms in its primitive cell. On its own mesh of k-points, that structure's gap is zero in r²SCAN (a full calculation may find another magnetic order, and a gap that differs by about 1 eV).", "The magnetic order is undecided, since the lowest states are too close to rank with confidence."]}, "run_times": {"relaxation_and_ground_state": ["The learned potential PET-OMat, first guess at the structure, which DFT may not use (13 atoms): 10 s on 4 vCPUs (AMD EPYC).", "r²SCAN single point, 5 runs (13 atoms): from 11 s (5×5×5 k-mesh, light settings) to 20 s (128 k-points, spin-polarised, light settings) on 4 vCPUs (AMD EPYC), summing to 82 s.", "r²SCAN single point, 14 runs (spin-polarised): from 11 s (13 atoms, 5×5×5 k-mesh, light settings) to 98 s (26 atoms, 192 k-points) on 16 vCPUs (AMD EPYC), summing to 6.6 min.", "r²SCAN relaxation, 5 runs (spin-polarised): from 18 s (13 atoms, 162 k-points, 5 steps) to 99 s (52 atoms, 100 k-points, 5 steps) on 16 vCPUs (AMD EPYC), summing to 4.6 min.", "r²SCAN single point with band energies (13 atoms, 400 k-points, bands at 101 k-points, spin-polarised): 30 s on 16 vCPUs (AMD EPYC).", "Together these used 3.2 vCPU-hours."]}}